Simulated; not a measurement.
{"step": "Ru(cymene)(tmm)* → Ru(cyclo[C(CH(CH3)2)CHCHC(CH2)CHCH])(tmm)* + H*", "covered_by": "O*, 8 in the cell, or 5.0 a nm²", "abbreviations": {"tmm": "trimethylenemethane, C4H6", "cymene": "p-cymene, C10H14"}, "face": "Ru(0001)", "about": "Part of a network of reactions for the thermal atomic layer deposition of Ru on itself. The slab was cut from the crystal at rev-vdW-DF2's lattice (a = 2.711, c = 4.276 Å), and is 6.4 Å thick, with its lowest 50% of atoms held. In rev-vdW-DF2's tests of this slab with Cl, CO and an adatom, a finer k-mesh than the energies' moved an energy of adsorption by up to 0.01 eV (0.5%), a wider cell (where the site was the same) by 0.01 eV (0.6%), and more held layers by 0.07 eV (3.3%), where the percentages are of those energies' mean size.", "method": "Plane-wave PAW DFT in our DFT code. rev-vdW-DF2 made the structures and vibrations, from starts that learned potentials proposed, and r²SCAN+rVV10, optB88-vdW and RPBE are single points on those structures. optB88-vdW is close kin to rev-vdW-DF2, so their agreement shows little. RPBE has no dispersion, so it binds large fragments too weakly, to the slab and to each other. A star marks what is adsorbed. Energies are electronic, with no zero-point energy unless they say so. PET-MAD ran with D3 dispersion. The slab is Ru100, with its lowest 50 atoms held, in a cell of 1.59 nm² by 25 Å, with a dipole correction. Its k-mesh is 2×2 shifted for structures and 3×3 shifted for energies, which are extrapolated from a Gaussian smearing of 0.2 eV. Each energy had a search for lower electronic states. rev-vdW-DF2's also tested for a magnet, and the other methods have spin only where it found one. In a bond or a structure the slab's atoms are marked (s) and the layer's (l), and z is from the slab's highest atom under the layer alone. Atoms count as bonded within 1.22 times the sum of their covalent radii plus 0.1 Å, and hollows of different stacking aren't told apart. Wavenumbers are with the slab held still, so by the reduced mass the stretch of a bond to one of its atoms is too low, by up to about half where that atom is much the lighter. The layer is held still too, so the stretch of a heavy atom's bond to one of its light atoms can be several times too low. The layer's copies are spectators, and whatever the equation names is added to them. Every structure has that same count, which stay whole on the slab but are arranged anew, and its energy is taken against the layer alone, as its own search arranged it, which needn't be the lowest way. What is added can squeeze the spectators into the rest of a small cell, which can cost more than on a wide face at this coverage. Only a metal atom that is added, bare or in a complex, may bond to spectators, and not if one of its ligands is their like. Any other bond to one counts as another species, and so as another step. Whether such a layer would form, or last at a process's temperature, isn't tested here. Each reactant and product is at its lowest found, in a cell of its own with the whole layer. But Ru(cymene)(tmm)* was sought by landing the free molecule, so a lower form may lie behind a barrier. A path may pass through such a form, and the values still count from the given one.", "the_layer_alone_in_rev-vdW-DF2": {"copies_by_their_bonds": {"O to 3 Ru": 8}}, "search": "The learned potential PET-MAD began 18 scans and 40 guesses with the bonds half made, tried tops in 64 further arrangements of the spectators, and refined the lowest. DFT tried 3 of its lowest paths, and a lower one may exist. Moves between sites, of the spectators too, are taken to be faster than the step.", "known_errors": ["Against 15 barriers of small molecules on Ru, Rh, Ir and NiAl, derived from measurements (three are those of functionals that match molecular beams, one of them RPBE), the mean absolute error was 0.41 eV (46% of the mean size) in rev-vdW-DF2, 0.50 (55%) in r²SCAN+rVV10, 0.35 (39%) in optB88-vdW and 0.16 (18%) in RPBE. On average rev-vdW-DF2 put the 7 from the gas 0.56 eV (77%) too low, the 5 splittings on the surface 0.29 eV (31%) too low and the 3 recombinations 0.28 eV (22%) too high. In rev-vdW-DF2, 29 differences between them of over 0.2 eV (0.87 on average) were 58% off, and 86% had the right sign. So rev-vdW-DF2 missed our pass mark (0.2 eV and 25%, with differences under 50% off and 85% right in sign). RPBE met it. Trends between faces are barely tested. No measured case had a halogen, a precursor or a large ligand, or was on Mo or a silicide.", "In all 26 whole reactions that were checked against tabulated enthalpies (of metal halides, carbonyls and RuO₄), all four methods put the way from the gaseous precursor to the film too far uphill, by a mean 1.6 to 1.9 eV a molecule (47% to 57% of the mean size). Their spread doesn't show this error, and how it's shared among the steps is unknown.", "That check is of clean faces. Among spectators only two values were checked, water's binding among O on Ru and CO's barrier to burning among O on Rh (with 0.44 of a layer, against the measured 0.5), and the mean absolute error was 0.18 eV (20% of the mean size) in rev-vdW-DF2, 0.33 (37%) in r²SCAN+rVV10, 0.18 (21%) in optB88-vdW and 0.27 (30%) in RPBE. These are too few for a pass.", "A lower arrangement may exist. A fragment that is no step's reactant has seldom had such a start.", "Of 161 random states and tops on covered faces, a search twice as long from another seed found one lower by over 0.1 eV for 29 (18%), by 1.12 eV at most, and only a higher one for 25. It found one for 1 of the 2 that had none.", "In 14 random cases with no spin in the narrower cells, VASP's r²SCAN+rVV10 gave the saddles' heights over their two ends within 0.008 eV of this program's on average (1.0% of their mean size), and 0.04 eV at worst."], "outcome": "The top is a saddle that was converged on DFT's forces, with a negative curvature along its mode. DFT relaxations from its two sides gave the structures before and after it. Those could stop at 0.05 eV/Å, so either may be a shelf and no true minimum.", "top_above_the_reactants_eV": {"covered": {"rev-vdW-DF2": 0.51, "r²SCAN+rVV10": 0.48, "optB88-vdW": 0.71, "RPBE": 0.62, "range": "0.23 eV, 40% of their mean size (0.23 eV without RPBE)"}, "clean": {"rev-vdW-DF2": 0.33, "r²SCAN+rVV10": 0.34, "optB88-vdW": 0.41, "RPBE": 0.38}}, "top_above_the_free_molecule_eV": {"covered": {"rev-vdW-DF2": -1.02, "r²SCAN+rVV10": -1.41, "optB88-vdW": -0.92, "RPBE": 1.96, "range": "3.37 eV, 254% of their mean size (0.49 eV without RPBE)", "signs": "differ, but only by RPBE's"}, "clean": {"rev-vdW-DF2": -1.46, "r²SCAN+rVV10": -1.94, "optB88-vdW": -1.32, "RPBE": 1.42}}, "rise_of_the_top_from_the_clean_face_eV": {"rev-vdW-DF2": 0.44, "r²SCAN+rVV10": 0.53, "optB88-vdW": 0.4, "RPBE": 0.54, "range": "0.14 eV, 29% of their mean size (0.13 eV without RPBE)", "signs": "agree"}, "rates": {"about": "By transition-state theory, at kT/h over the highest in free energy of the top and the two sides, with no tunnelling, diffusion or count of equivalent paths. Where two fragments meet, a constant is per site, and is to be multiplied by both coverages. The adsorbate's atoms vibrate harmonically on a rigid slab, with imaginary modes and those under 50 cm⁻¹ raised to that, which understates the entropy of what is loosely bound. They leave out the layer's own vibrations and the entropy of its arrangements. The products apart have no energy here, so no rise to them is counted.", "°C": [200, 300, 400], "forward": {"rev-vdW-DF2_zero_point_change_to_the_top_eV": -0.2, "rev-vdW-DF2_prefactor_over_the_top_at_300_°C_per_s": "7.0e+12", "log10_rate_constant_per_s": {"rev-vdW-DF2": [9.5, 10.1, 10.6], "r²SCAN+rVV10": [9.8, 10.4, 10.9], "optB88-vdW": [7.3, 8.3, 9.1], "RPBE": [8.3, 9.2, 9.8], "range": [2.5, 2.1, 1.8], "range_without_RPBE": [2.5, 2.1, 1.8]}}, "from_the_gas": {"about": "Of an ideal gas that is trapped at every collision, and then either leaves or takes this step, on 15 sites a nm². It assumes a free way to where the path begins, which may be a ready hole in the layer, so the real chance may be orders of magnitude lower.", "collisions_per_site_and_s_at_10_Pa": [4700.0, 4300.0, 4000.0], "log10_chance_per_collision_if_the_way_in_is_free": {"rev-vdW-DF2": [0.0, 0.0, 0.0], "r²SCAN+rVV10": [0.0, 0.0, 0.0], "optB88-vdW": [0.0, 0.0, 0.0], "RPBE": [-25.5, -22.1, -19.6], "range": [25.5, 22.1, 19.6], "range_without_RPBE": [0.0, 0.0, 0.0]}}}, "in_rev-vdW-DF2": {"apart": {"Ru(cymene)(tmm)*": "Ru to 2 Ru; C to 2 Ru; H to 1 Ru"}, "along_the_path": {"before": {"eV_against_the_top_on_the_structures_mesh": -0.22, "parting_C12–H15_Å": 1.14, "bonded": "H to 1 Ru; C to 1 Ru (×3)"}, "top": {"eV_against_the_top_on_the_structures_mesh": 0.0, "parting_C12–H15_Å": 1.44, "bonded": "C to 1 Ru (×4); H to 1 Ru"}, "after": {"eV_against_the_top_on_the_structures_mesh": -0.58, "parting_C12–H15_Å": 2.31, "bonded": "C to 1 Ru (×4); H to 3 Ru"}}, "at_the_top": {"bonds_to_the_slab_Å": {"C12–Ru(s)": [2.32], "H15–Ru(s)": [1.69], "C17–Ru(s)": [2.27], "C21–Ru(s)": [2.52], "C34–Ru(s)": [2.27]}, "own_bonds_Å": {"Ru1–C2": 2.17, "Ru1–C5": 2.03, "C2–C5": 1.44, "Ru1–C6": 2.18, "C5–C6": 1.44, "Ru1–C9": 2.18, "C5–C9": 1.44, "Ru1–C16": 2.27, "C12–C16": 1.48, "Ru1–C17": 2.31, "C16–C17": 1.47, "Ru1–C19": 2.21, "C17–C19": 1.45, "Ru1–C21": 2.31, "C19–C21": 1.45, "C21–C22": 1.53, "C22–C24": 1.52, "C22–C28": 1.53, "Ru1–C32": 2.2, "C21–C32": 1.45, "Ru1–C34": 2.3, "C16–C34": 1.47, "C32–C34": 1.46}, "bader_charge_e": 0.04, "bader_charges_e": {"Ru1": 0.68, "C2": -0.13, "C5": -0.06, "C6": -0.13, "C9": -0.14, "C12": -0.11, "C16": -0.09, "C17": -0.18, "C19": -0.12, "C21": -0.13, "C22": 0.07, "C24": 0.01, "C28": 0.03, "C32": -0.13, "C34": -0.19}, "work_function_eV": {"the_layer_alone": 5.69, "with_it": 4.4}, "wavenumbers_cm-1": "845i 39 46 52 83 87 90 102 108 137 166 170 192 230 242 269 286 289 307 338 340 363 371 380 389 419 423 430 460 462 491 534 585 591 655 740 747 751 760 762 798 814 848 852 876 881 890 892 897 910 931 940 943 975 1000 1009 1011 1020 1074 1095 1107 1117 1119 1152 1174 1216 1234 1257 1285 1295 1331 1333 1342 1361 1365 1390 1401 1405 1412 1425 1442 1445 1446 1448 1456 1782 2540 2797 2952 2957 2969 3016 3023 3030 3031 3033 3035 3042 3051 3059 3097 3103 3118 3119 3132", "to_the_nearest_spectators_Å": ["H35–O(l) 2.44", "H20–O(l) 2.58", "H33–O(l) 2.65"], "structure_Å": "Ru1 0.00 0.00 4.02; C2 -1.09 0.72 5.76; H3 -1.24 1.80 5.76; H4 -1.97 0.12 6.02; C5 0.22 0.20 6.04; C6 0.35 -1.22 5.80; H7 -0.47 -1.88 6.08; H8 1.34 -1.67 5.82; C9 1.29 0.97 5.48; H10 1.21 2.06 5.46; H11 2.31 0.57 5.51; C12 2.31 1.53 2.26; H13 2.11 2.48 2.79; H14 3.13 0.98 2.74; H15 3.16 2.23 1.33; C16 1.08 0.72 2.16; C17 1.18 -0.74 2.18; H18 2.14 -1.19 2.44; C19 -0.02 -1.53 2.44; H20 0.12 -2.60 2.63; C21 -1.36 -0.98 2.43; C22 -2.55 -1.86 2.82; H23 -2.74 -2.54 1.93; C24 -3.84 -1.07 3.04; H25 -4.68 -1.76 3.21; H26 -4.11 -0.44 2.16; H27 -3.75 -0.40 3.90; C28 -2.30 -2.82 3.98; H29 -2.23 -2.27 4.93; H30 -1.39 -3.42 3.85; H31 -3.15 -3.52 4.05; C32 -1.42 0.47 2.41; H33 -2.37 0.97 2.59; C34 -0.25 1.32 2.16; H35 -0.34 2.38 2.41; Ru(s) 2.45 1.56 -0.06; Ru(s) 1.15 -0.87 -0.09; Ru(s) -1.58 -0.84 -0.08; Ru(s) -0.27 1.49 -0.10; O(l) -0.23 4.52 1.24; O(l) -0.38 -4.68 1.18; O(l) -4.29 2.17 1.22"}}, "notes": ["In RPBE the reactant lies above the free molecule at this structure, so barriers and rates from that state mean little there."], "doubts": ["The barrier to getting through the layer from the gas has no estimate here, and may be what limits this step."], "run_times": ["a search for a fragment's layers with the learned potential PET-MAD (137 atoms): 3,325 s on 16 vCPUs (AMD EPYC).", "anneals by molecular dynamics, and relaxations with a learned potential, and not DFT (108 atoms): 91 s on one shared H100.", "relaxations with a learned potential, and not DFT (108 atoms): 1 s on one shared H100.", "rev-vdW-DF2 relaxation of a slab in our DFT code, 4 runs (108 atoms): 76 to 169 s each on 16 vCPUs (AMD EPYC).", "rev-vdW-DF2 single point on a slab in our DFT code, with a search for lower electronic states, 4 runs (108 to 143 atoms): 48 to 4,015 s each on 16 vCPUs (AMD EPYC, Intel Xeon).", "a search for a fragment's poses with the learned potential PET-MAD (135 atoms): 1,266 s on 16 vCPUs (AMD EPYC).", "a search for a step's saddles with the learned potential PET-MAD, 2 runs (135 to 143 atoms): 866 to 2,341 s each on 16 vCPUs (AMD EPYC, Intel Xeon).", "a search for a fragment's poses among spectators with the learned potential PET-MAD (143 atoms): 604 s on 16 vCPUs (AMD EPYC).", "rev-vdW-DF2 search for a saddle and its ends in our DFT code, with the learned potential PET-MAD choosing the steps (143 atoms): 3,417 s on 16 vCPUs (Intel Xeon).", "r²SCAN+rVV10 single point on a slab in our DFT code, with a search for lower electronic states, 2 runs (108 to 143 atoms): 382 to 403 s each on 16 vCPUs (AMD EPYC).", "optB88-vdW single point on a slab in our DFT code, with a search for lower electronic states, 2 runs (108 to 143 atoms): 111 to 136 s each on 16 vCPUs (AMD EPYC).", "RPBE single point on a slab in our DFT code, with a search for lower electronic states, 2 runs (108 to 143 atoms): 74 to 126 s each on 16 vCPUs (AMD EPYC, Intel Xeon).", "rev-vdW-DF2 force constants of an adsorbate by finite differences in our DFT code, 6 runs (143 atoms): 1,023 to 2,417 s each on 16 vCPUs (AMD EPYC, Intel Xeon)."]}